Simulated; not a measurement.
{"formula": "NpBr2F", "space_group": "R3m", "property": "electric field gradients and quadrupole couplings", "method": {"name": "r²SCAN+rVV10", "program": "dft", "known_error": "In our tests on 74 crystals, none a known magnet or with a U, 83 quadrupole couplings lay typically 10% from the measured ones, but small ones can be far off, and in four salts with nearly degenerate d orbitals Fe's Mössbauer splittings were mostly 1.6 to 3 times too large."}, "notes": ["The gradients are for atoms at rest. Vzz is the tensor's principal value of largest size. A coupling is the size of eQVzz/h, for the isotope's tabulated quadrupole moment Q (Stone, IAEA, INDC(NDS)-0833, 2021). A site's number counts its element's sites in the structure's order.", "Spin–orbit coupling is left out, which can move the gradients at and beside Np. In our tests it moved some heavy elements' by next to nothing, and Bi's in Bi₂Se₃ by over half.", "The gradients are those of the magnetic state, whose order, uneven filling of the orbitals or slight distortion can give a site a gradient or an asymmetry that the structure's symmetry forbids. Where it makes a site's atoms differ, the largest is given. An NQR line leaves out the hyperfine field of that order, which would split it.", "The remaining notes are on the crystal's structure and ground state.", "A partly filled 5f shell has several states in r²SCAN, and a calculation can end in one that is up to 0.1 eV per atom above the lowest, with another gap and another ranking of the magnetic orders.", "The ground state's moments on neptunium are the spins alone, without the orbital moments that spin–orbit coupling brings. The real moments on neptunium, and their order, may be quite different, or they may vanish.", "r²SCAN puts the filled 5f levels of neptunium too high and the empty ones too low, so the real gap may be much wider than r²SCAN's, as it was by 1.5 to 2 eV in our tests of three dioxides.", "With spin–orbit coupling a gap in r²SCAN+rVV10 is usually too narrow, so it needn't be nearer the real one than the gap without.", "r²SCAN+rVV10 can choose the wrong magnetic order, or give one to a crystal that really has none."], "caution": "The crystal's structure or ground state is in some doubt; see the notes after the results.", "values": {"sites": {"Np": {"Vzz_1e21_V_per_m2": null}, "Br1": {"Vzz_1e21_V_per_m2": 2.34, "asymmetry": 0.0, "Vzz_axis": "along c", "isotope": "79Br", "quadrupole_coupling_size_MHz": 17.5, "highest_NQR_line_MHz": 8.73}, "Br2": {"Vzz_1e21_V_per_m2": 1.09, "asymmetry": 0.0, "Vzz_axis": "along c", "isotope": "79Br", "quadrupole_coupling_size_MHz": 8.15, "highest_NQR_line_MHz": 4.07}, "F": {"Vzz_1e21_V_per_m2": -5.78, "asymmetry": 0.0}}}, "structure": {"cell": {"a": 4.145, "c": 20.914}, "sites": [["Np", "3a", 0, 0, 0], ["Br", "3a", 0, 0, 0.2407], ["Br", "3a", 0, 0, 0.4269], ["F", "3a", 0, 0, 0.6682]], "relaxed_in": "r²SCAN+rVV10", "starting_structure": "a calculated one from the Alexandria database"}, "ground_state": {"method": "r²SCAN+rVV10", "program": "dft", "energy_above_hull_meV_per_atom": 0, "magnetic_order": "ferromagnetic", "kind_of_order_is_decided_in_this_method": false}, "notes_on_the_results": {"notes": ["In 10²¹ V/m², Vzz comes out as +33.7 (asymmetry 0.00) at Np. That isn't given as a value, since the f shell may be partly filled, and this calculation can't be relied on for which of its orbitals are filled.", "By Löwdin's projections, Br1's p orbital along the axis of Vzz holds 1.76 electrons, and the two across it 1.78 each on average; Br2's p orbital along the axis of Vzz holds 1.78 electrons, and the two across it 1.78 each on average. These counts move charge from anions to cations, so they compare only between sites with like neighbours, and to about 0.03 electron. In our tests an imbalance of under 0.2 electron followed the gradient poorly.", "The remaining notes are on the crystal's structure and ground state.", "The magnetic order is undecided, since the lowest states are too close to rank with confidence."]}, "run_times": {"this_property": ["r²SCAN+rVV10 single point with electric field gradients (4 atoms, 392 k-points, spin-polarised): 91 s on 4 vCPUs (Intel Xeon).", "r²SCAN+rVV10 single point (4 atoms, 392 k-points, spin-polarised): 1.8 min on 4 vCPUs (Intel Xeon).", "Together these used 13 vCPU-minutes."]}}